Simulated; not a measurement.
{"formula": "Pd2PtAu3", "space_group": "P-1", "property": "orbital make-up of the electronic states", "method": {"name": "r²SCAN, with Löwdin's projections of the states", "program": "our DFT code", "known_error": "In our tests on 61 crystals, our DFT code and VASP agreed within 0.05 eV on a centre and 1 point on a share nine times in ten, but another choice of orbitals often changes a share by 10 to 60% of itself, and typically moves a centre by 0.1 eV, or by 0.3 for an early metal's d and 0.7 for a metal's p."}, "notes": ["Our DFT code projects the states on free atoms' orbitals, made orthogonal by Löwdin's method, and our own script averages over energy, so counts and shares are approximate.", "A shell's centre is the mean energy of the middle 80% of its filled states, over all its element's atoms, and its marks are the means around their 10% and 90% points. Its count includes its share of the bonds, so a formally empty shell has one too.", "Energies are from the Fermi level, and states are counted down to −12 eV. A shell may have gaps between its marks, so its centre is a mean and needn't be a level. Weight in a distant band can pull a mark far out, and the centre too.", "Densities of states are of both spins, and are converged to about 5%, except beside narrow peaks and in dips. Those at the Fermi level are averaged over about 0.1 eV, so beside a steep edge they take in its tail.", "The rest of the states lies in shells that aren't named, such as most elements' outer s, or in no orbital, as between the atoms. Most metals' empty p shells aren't projected on, so their neighbours' counts and shares take in part of that weight.", "These states are calculated without spin–orbit coupling, which would split Au 5d and Pt 5d."], "structure": {"cell": {"a": 4.898, "b": 6.365, "c": 6.992, "alpha": 68.2, "beta": 90.06, "gamma": 75.27}, "sites": [["Pd", "2i", 0.1212, 0.3781, 0.3726], ["Pd", "2i", 0.3721, 0.1335, 0.1236], ["Pt", "2i", 0.2077, 0.617, 0.9608], ["Au", "2i", 0.0459, 0.1209, 0.7941], ["Au", "2i", 0.2939, 0.8743, 0.5436], ["Au", "2i", 0.4605, 0.3711, 0.7111]], "relaxed_in": "r²SCAN", "starting_structure": "a calculated one from the Alexandria database"}, "values": {"filled_shells": {"Pd 4d": {"electrons_per_atom": 9.4, "centre_eV": -2.13, "lower_mark_eV": -4.8, "upper_mark_eV": -0.5}, "Pt 5d": {"electrons_per_atom": 9.1, "centre_eV": -2.61, "lower_mark_eV": -5.2, "upper_mark_eV": -0.4}, "Au 5d": {"electrons_per_atom": 9.7, "centre_eV": -4.01, "lower_mark_eV": -5.8, "upper_mark_eV": -1.5}}, "states_at_the_fermi_level_per_eV_per_atom": 0.58, "mean_states_per_eV_per_atom_in_ranges_from_the_fermi_level": {"−1.5 to 0 eV": 1.5, "−0.3 to 0 eV": 1.02, "0 to 0.3 eV": 0.4, "0 to 1.5 eV": 0.31}, "shares_at_the_fermi_level_percent": {"Pd 4d": 40, "Pt 5d": 33, "Au 5d": 12, "the rest": 15}, "states_at_the_fermi_level_per_eV_per_atom_of_its_element": {"Pd 4d": 0.7, "Pt 5d": 1.14, "Au 5d": 0.14}}, "ground_state": {"method": "r²SCAN", "program": "our DFT code", "energy_above_hull_meV_per_atom": 32, "magnetic_order": "none"}, "notes_on_the_results": {"notes": ["Within 1.5 eV of the Fermi level the density of states, per eV and atom and averaged over about 0.1 eV, is highest (1.89) at −0.80 eV. Within 1.5 eV of the Fermi level it is lowest (0.25) at +1.45 eV."]}, "run_times": {"this_property": ["Our DFT code, r²SCAN single point with density of states (12 atoms, 288 k-points, 1,680-point k-mesh for the density of states): 3.0 min on 16 vCPUs (Intel Xeon)."]}}